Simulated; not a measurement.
{"formula": "Rb5TaTl2As4", "space_group": "Pnma", "property": "band gap", "method": {"name": "HSE06, without phonons or spin–orbit coupling, but for the values that name the coupling", "program": "dft", "known_error": "In our tests on 150 semiconductors to which it gave 1 to 4 eV, HSE06 missed the measured gap by 0.3 eV on average, and was up to about 1 eV too narrow in ionic ones."}, "notes": ["The change that spin–orbit coupling makes to the gap is from HSE06 made self-consistent with it.", "In our tests on 16 gaps under 4 eV, HSE06 with the coupling was 0.2 eV narrower than measured on average, and it can be 1 eV narrower in an ionic crystal.", "Coordinates of k are in the reciprocal axes of the conventional cell."], "structure": {"cell": {"a": 19.159, "b": 11.066, "c": 7.708}, "sites": [["Rb", "4c", 0.0216, 0.25, 0.1027], ["Rb", "8d", 0.078, 0.0254, 0.6962], ["Rb", "8d", 0.2483, 0.5511, 0.4801], ["Ta", "4c", 0.3369, 0.25, 0.5831], ["Tl", "4c", 0.1855, 0.25, 0.3185], ["Tl", "4c", 0.4463, 0.25, 0.9277], ["As", "4c", 0.2103, 0.25, 0.6685], ["As", "4c", 0.3355, 0.25, 0.2633], ["As", "8d", 0.102, 0.5682, 0.198]], "relaxed_in": "r²SCAN+rVV10", "starting_structure": "a calculated one from the Materials Project"}, "values": {"band_gap_eV": 2.09, "gap_type": "indirect, but nearly direct", "valence_top_at": "zone-boundary point k = (0, 0.5, 0)", "conduction_bottom_at": "zone-boundary point k = (0, 0.5, 0.5)", "least_direct_gap_eV": 2.12, "least_direct_gap_at": "zone-boundary point k = (0, 0.5, 0.5)", "band_gap_with_spin_orbit_eV": 2.02, "least_direct_gap_with_spin_orbit_eV": 2.04}, "ground_state": {"method": "r²SCAN+rVV10", "program": "dft", "energy_above_hull_meV_per_atom": 0, "band_gap_eV": 1.79, "band_gap_with_spin_orbit_eV": 1.72, "magnetic_order": "none"}, "run_times": {"this_property": ["HSE06 single point with band energies, 2 runs (48 atoms, 4 k-points): 67 s (bands at 2 k-points) and 69 s (bands at 3 k-points) on 32 vCPUs (AMD EPYC).", "HSE06+SOC single point with band energies (48 atoms, 4 k-points, bands at 2 k-points): 6.2 min on 32 vCPUs (AMD EPYC).", "Together these used 4.5 vCPU-hours."]}}